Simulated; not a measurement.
{"formula": "SbF5", "space_group": "I4/m", "property": "relaxed structure and formation energy", "method": {"name": "r²SCAN+rVV10", "program": "our DFT code", "known_error": "On crystals of molecules or chains in our tests, it missed measured formation enthalpies by 0.07 eV per atom and volumes by 3% on average; but in 131 F-rich crystals, r²SCAN+rVV10, mostly without a U, made every volume smaller than the measured one, by 6% on average. Its competing phases and elements may have used any of our builds. Put on one zero, their energies agreed within 0.13 meV per atom in nine of ten, but about one magnetic run in fifty ended in another state."}, "notes": ["A learned potential took the relaxation's first steps, and DFT finished it. No distortion of lower symmetry was looked for, except any that an order of spins or orbitals brings, so the crystal may be unstable against one.", "The values with spin–orbit coupling rest on a further run, with no atom moved. All the others leave it out.", "The hull is built from a list of measured and predicted phases of these elements, in the same method. Most of those were relaxed by a learned potential and then loosely by DFT, which in a few left the potential's cell as it was.", "A label such as F1 counts that element's sites, in the structure's order.", "The formation energy is relative to rhombohedral Sb and F₂ molecules.", "The gap of a halide in r²SCAN+rVV10 is typically 25 to 35% too narrow, by our tests."], "caution": "Some of these results are doubtful; see the notes after them.", "structure": {"cell": {"a": 6.253, "c": 4.047}, "sites": [["Sb", "2a", 0, 0, 0], ["F", "2b", 0, 0, 0.5], ["F", "8h", 0.0922, 0.2821, 0]], "relaxed_in": "r²SCAN+rVV10", "before_relaxation": {"source": "a calculated one from the Alexandria database", "space_group": "I4/m", "cell": {"a": 6.669, "c": 4.108}, "sites": [["Sb", "2a", 0, 0, 0], ["F", "2b", 0, 0, 0.5], ["F", "8h", 0.0839, 0.2694, 0]]}}, "values": {"formation_energy_eV_per_atom": -2.438, "energy_above_hull_meV_per_atom": 0, "cohesive_energy_eV_per_atom": 3.64, "band_gap_eV": 4.75, "gap_is_direct": false, "least_direct_gap_eV": 5.11, "density_g_per_cm3": 4.55, "volume_Å3_per_atom": 13.19, "magnetic_order": "none", "formation_energy_with_spin_orbit_eV_per_atom": -2.43, "band_gap_with_spin_orbit_eV": 4.75, "least_direct_gap_with_spin_orbit_eV": 5.12, "dimensions_of_bonding": 1, "is_polar": false, "nearest_neighbours_Å": {"Sb–F": 1.86}, "neighbours": {"Sb": "6 F (4 at 1.86 and 2 at 2.02 Å) [SbF₆ octahedron]", "F1": "2 Sb at 2.02 Å (180° apart)", "F2": "1 Sb at 1.86 Å"}, "lowest_mixture_of_other_formulas": [{"formula": "Sb7F29", "space_group": "P2_1/c", "share_of_atoms": 0.857, "formation_energy_eV_per_atom": -2.494, "structure_is_from": "the Materials Project"}, {"formula": "F2", "space_group": "Cmce", "share_of_atoms": 0.143, "formation_energy_eV_per_atom": -0.092, "structure_is_from": "the Materials Project"}], "energy_above_that_mixture_meV_per_atom": -287}, "notes_on_the_results": {"notes": ["Through its 6 F, Sb shares corners with 2 Sb (Sb–F–Sb 180°).", "The strongest bonds, judged by their lengths, form chains, and the shortest contact between those is F–F at 2.85 Å.", "Only estimates put some other structures of this formula higher, so one may still be lower. They rest on stored DFT results in VASP's r²SCAN+rVV10, shifted by a fit to the scale of our DFT code's r²SCAN+rVV10. Only the shift depends on structures that a learned potential relaxed.", "No moments survive from a start with parallel spins.", "The band gap is indirect, from a point near k = (0.71, 0.29, 0) to Γ. The least direct gap lies at a point near k = (0.08, 0.06, 0). Here k is in the reciprocal axes of the conventional cell."]}, "run_times": {"relaxation_and_ground_state": ["The learned potential PET-MAD, first guess at the structure, which DFT may not use (6 atoms): 12 s on 4 vCPUs (AMD EPYC).", "Our DFT code, r²SCAN+rVV10 single point, 2 runs (6 atoms): 5 s (96 k-points) and 6 s (108 k-points, spin-polarised) on 4 vCPUs (AMD EPYC).", "Our DFT code, r²SCAN+rVV10 relaxation (6 atoms, 108 k-points, 7 steps): 9 s on 4 vCPUs (AMD EPYC).", "Our DFT code, r²SCAN+rVV10 relaxation (6 atoms, 500 k-points, 2 steps): 5 s on 16 vCPUs (AMD EPYC).", "Our DFT code, r²SCAN+rVV10 single point with band energies, 3 runs (6 atoms, 108 k-points): from 5 s (bands at 29 k-points) to 7 s (bands at 13 k-points) on 4 vCPUs (AMD EPYC), summing to 18 s.", "Our DFT code, r²SCAN+rVV10+SOC single point with band energies (6 atoms, 96 k-points, bands at 10 k-points): 11 s on 4 vCPUs (AMD EPYC).", "Together these used 5.4 vCPU-minutes."]}}